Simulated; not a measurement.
{"formula": "V4InGeC2", "space_group": "P-6m2", "property": "plasma frequency and Fermi velocity", "method": {"name": "r²SCAN", "program": "The DFT code and BoltzTraP2 26.3.1", "known_error": "In our tests on 28 metals, its plasma frequencies missed the measured ones by 13% in the median and were mostly too high, most of all in the magnets Fe and FeSn, at 1.7 and 2.6 times the measured."}, "notes": ["BoltzTraP2 interpolated the bands from 455 irreducible k-points. The sums over the Fermi surface are at 300 K, without spin–orbit coupling. The plasma frequency is Drude's, unscreened. All electrons are taken to have one mean free path λ, which isn't calculated. Correlations that make electrons heavier are left out."], "structure": {"cell": {"a": 3.004, "c": 12.773}, "sites": [["V", "2g", 0, 0, 0.3481], ["V", "2h", "1/3", "2/3", 0.1824], ["In", "1a", 0, 0, 0], ["Ge", "1d", "1/3", "2/3", 0.5], ["C", "2i", "2/3", "1/3", 0.2633]], "relaxed_in": "r²SCAN", "starting_structure": "a calculated one, made by putting other elements into a structure from the Materials Project or the Crystallography Open Database and relaxing it with the learned potential PET-OMat"}, "values": {"plasma_frequency_eV": 3.39, "rms_fermi_velocity_1e5_m_per_s": 3.33, "resistivity_times_mean_free_path_1e-16_ohm_m2": 15.5, "lowest_plasma_frequency_eV": 2.25, "highest_plasma_frequency_eV": 3.83, "resistivity_times_mean_free_path_along_best_axis_1e-16_ohm_m2": 12.4, "resistivity_times_mean_free_path_along_worst_axis_1e-16_ohm_m2": 30.6}, "ground_state": {"method": "r²SCAN", "program": "dft", "energy_above_hull_meV_per_atom": 23, "magnetic_order": "none"}, "notes_on_the_results": {"notes": ["The plasma frequency is 3.83 eV in the ab plane and 2.25 along c, with a root mean square of 3.39. On their own k-mesh, these sums have 0.49 states per eV and atom at the Fermi level.", "The resistivity times λ is 12.4 × 10⁻¹⁶ Ω m² in the ab plane and 30.6 along c, with a harmonic mean of 15.5."]}, "run_times": {"this_property": ["r²SCAN single point with band energies, 2 runs (8 atoms, 507 k-points): 15 s (bands at 81 k-points) and 24 s (bands at 208 k-points) on 4 vCPUs (AMD EPYC).", "r²SCAN single point with band energies, 3 runs (8 atoms, 507 k-points): from 14 s (bands at 320 k-points) to 16 s (bands at 455 k-points) on 16 vCPUs (AMD EPYC), summing to 45 s.", "BoltzTraP2, band interpolation and Boltzmann transport, 3 runs (8 atoms, 7 bands): from 5 s (81 irreducible k-points) to 6 s (455 irreducible k-points) on 4 vCPUs (AMD EPYC), summing to 16 s.", "Together these used 16 vCPU-minutes."]}}